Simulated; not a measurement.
{"formula": "Hf2Zr3", "space_group": "C2/c", "property": "plasma frequency and Fermi velocity", "method": {"name": "r²SCAN", "program": "The DFT code and BoltzTraP2 26.3.1", "known_error": "In our tests on 28 metals, its plasma frequencies missed the measured ones by 13% in the median and were mostly too high, most of all in the magnets Fe and FeSn, at 1.7 and 2.6 times the measured."}, "notes": ["BoltzTraP2 interpolated the bands from 5670 irreducible k-points. The sums over the Fermi surface are at 300 K, without spin–orbit coupling. The plasma frequency is Drude's, unscreened. All electrons are taken to have one mean free path λ, which isn't calculated. Correlations that make electrons heavier are left out."], "structure": {"cell": {"a": 10.721, "b": 5.591, "c": 8.228, "beta": 110.88}, "sites": [["Hf", "8f", 0.1005, 0.1648, 0.4503], ["Zr", "4e", 0, 0.6712, 0.25], ["Zr", "8f", 0.1978, 0.3346, 0.1493]], "relaxed_in": "r²SCAN", "starting_structure": "a calculated one from the Alexandria database"}, "values": {"plasma_frequency_eV": 3.46, "rms_fermi_velocity_1e5_m_per_s": 3.95, "resistivity_times_mean_free_path_1e-16_ohm_m2": 17.6, "lowest_plasma_frequency_eV": 3.34, "highest_plasma_frequency_eV": 3.66, "resistivity_times_mean_free_path_along_best_axis_1e-16_ohm_m2": 14.9, "resistivity_times_mean_free_path_along_worst_axis_1e-16_ohm_m2": 20.4}, "ground_state": {"method": "r²SCAN", "program": "dft", "energy_above_hull_meV_per_atom": 39, "magnetic_order": "none"}, "notes_on_the_results": {"notes": ["The plasma frequency is 3.66 eV at 4° from a, 3.37 at 4° from the normal to the ab plane and 3.34 along b, with a root mean square of 3.46. On their own k-mesh, these sums have 0.68 states per eV and atom at the Fermi level.", "The resistivity times λ is 14.9 × 10⁻¹⁶ Ω m² at 13° from a, 18.2 at 13° from the normal to the ab plane and 20.4 along b, with a harmonic mean of 17.6."]}, "run_times": {"this_property": ["r²SCAN single point with band energies, 13 runs (10 atoms, 192 k-points): from 12 s (bands at 112 k-points) to 72 s (bands at 1,418 k-points) on 16 vCPUs (AMD EPYC), summing to 8.2 min.", "BoltzTraP2, band interpolation and Boltzmann transport, 4 runs (10 atoms, 10 bands): from 3 s (112 irreducible k-points) to 18 s (2,017 irreducible k-points) on 4 vCPUs (AMD EPYC), summing to 29 s.", "BoltzTraP2, band interpolation and Boltzmann transport (10 atoms, 10 bands, 5,670 irreducible k-points): 81 s on 32 vCPUs (AMD EPYC).", "Together these used 2.9 vCPU-hours."]}}